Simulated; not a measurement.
{"formula": "WTe2", "space_group": "Pmn2_1", "property": "the optical frequencies, with the atoms that move in each", "method": {"name": "lattice dynamics at Γ, starting from the crystal as relaxed in RPBE", "program": "our DFT code", "run_in": "RPBE", "as_run": ["Our DFT code calculated the vibrations at Γ by perturbation theory in RPBE, for the relaxed crystal."], "in_general": "The harmonic frequencies at the zone centre of the primitive cell are calculated in the ground state's own method and magnetic order, for a metal or an insulator. They leave out the longitudinal shift, anharmonicity and the rest of the zone, so they can't show that a crystal is stable. Against 15 or more crystals' measurements, r²SCAN's and HSE06's highest frequency was typically 2 or 3% off, more if soft. Our DFT code gives the force constants, or VASP the forces on displaced atoms, from which our own scripts take them. The scripts impose the crystal's symmetry and the acoustic sum rule, and find the modes."}, "notes": ["Our DFT code calculated the vibrations at Γ by perturbation theory in RPBE, for the relaxed crystal."], "caution": "Some of these results are doubtful; see the notes after them.", "structure": {"cell": {"a": 3.537, "b": 6.363, "c": 19.254}, "sites": [["W", "2a", 0, 0.068, 0], ["W", "2a", 0, 0.5766, 0.4889], ["Te", "2a", 0, 0.1812, 0.4179], ["Te", "2a", 0, 0.3255, 0.8855], ["Te", "2a", 0, 0.6726, 0.071], ["Te", "2a", 0, 0.8341, 0.6034]], "relaxed_in": "RPBE", "starting_structure": "a calculated one from the Materials Project"}, "values": {"lowest_optical_vibration_at_Γ_in_cm⁻¹": 0, "highest_vibration_at_Γ_without_the_longitudinal_shift_in_cm⁻¹": 231}, "notes_on_the_results": {"notes": ["Optical vibrations at Γ in cm⁻¹, each with the element that has the largest share of its kinetic energy: 0 (58% Te), 1 (58% Te), 4 (58% Te), 80 (84% Te), 80 (84% Te), 84 (61% Te), 84 (61% Te), 104 (100% Te), 104 (100% Te), 108 (92% Te), 108 (92% Te), 112 (83% Te), 112 (83% Te), 122 (94% Te), 122 (94% Te), 127 (82% Te), 127 (82% Te), 127 (91% Te), 127 (92% Te), 149 (50% W), 149 (50% W), 152 (83% Te), 153 (83% Te), 154 (61% W), 154 (61% W), 162 (59% Te), 162 (59% Te), 203 (66% W), 203 (64% W), 206 (77% W), 206 (78% W), 231 (51% W), 231 (51% W).", "The lowest frequency is too near zero to tell whether the crystal would distort, since for such a vibration a real one under 20 cm⁻¹ can't be told from an imaginary one.", "With an imaginary vibration, no element's frequency in step with its copies is given, nor the root mean square of all."], "on_the_method": {"caveats": ["The lowest frequency is too near zero to tell whether the crystal would distort, since for such a vibration a real one under 20 cm⁻¹ can't be told from an imaginary one.", "Its layers, chains or molecules are all but unbound in this functional, so its volume probably depends on where the relaxation stopped."]}}, "run_times": {"this_calculation": ["Our DFT code, RPBE DFPT Γ-point phonons with their ground state (12 atoms, 220 k-points): 12 min on 16 vCPUs (AMD EPYC)."]}}